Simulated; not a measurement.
{"formula": "LuFe2O4", "space_group": "C2/m", "property": "Bader charges", "method": {"name": "r²SCAN+U (U = 2.5 eV on Fe), with Bader's analysis of the density", "program": "our DFT code", "known_error": "In our tests on over 100 crystals, our DFT code's and VASP's mean charges of an element differed by 0.01 e in the median, and by about 0.3 e at most, in perchlorates, where our DFT code's match a calculation with all the electrons."}, "notes": ["Sites are numbered by element in the order of the structure's list, and are given only where an element's atoms differ by 0.05 e or more.", "A Bader charge is not an oxidation state: in a salt it's usually smaller, and in an alloy it also counts how the atoms share the space.", "Our own script averages the atoms' charges, and gives any maximum of the density on a bond between two like atoms of a non-metal or metalloid to those atoms.", "Electrons between the atoms, as in an electride, count as an atom's unless the density has a maximum there.", "The remaining notes are on the crystal's structure and ground state.", "r²SCAN+U can choose the wrong magnetic order, or give one to a crystal that really has none.", "With a U, an order of the d orbitals can distort a crystal far more than it really does."], "caution": "The crystal's structure or ground state is in some doubt; see the notes after the results.", "structure": {"cell": {"a": 5.972, "b": 3.451, "c": 8.577, "beta": 103}, "sites": [["Lu", "2a", 0, 0, 0], ["Fe", "4i", 0.2152, 0, 0.6418], ["O", "4i", 0.1294, 0, 0.3851], ["O", "4i", 0.2938, 0, 0.877]], "relaxed_in": "r²SCAN+U (U = 2.5 eV on Fe)", "starting_structure": "a calculated one from the Materials Project"}, "values": {"mean_charges_e": {"Lu": 2.22, "Fe": 1.66, "O": -1.39}, "charges_of_unlike_sites_e": {"O1": -1.35, "O2": -1.42}, "mean_basin_volumes_Å3": {"Lu": 11.9, "Fe": 9.7, "O": 13.7}}, "ground_state": {"method": "r²SCAN+U", "program": "our DFT code", "energy_above_hull_meV_per_atom": 52, "magnetic_order": "antiferromagnetic"}, "notes_on_the_results": {"notes": ["The remaining notes are on the crystal's structure and ground state.", "The crystal's structure is within 0.1 Å of space group R-3m.", "The crystal's relaxation began in space group R-3m with 7 atoms in the primitive cell, and didn't keep that symmetry.", "Another structure of this formula, one from the Materials Project in space group P-1, lies 31 meV per atom below the crystal.", "The lowest calculated mixture of competing phases rests on the fitted energy of Fe, with which that metal's compounds are usually off by 0.1 eV for each of its atoms, and seldom by over 0.3. Alloys and other metal-rich compounds of Fe are left out in r²SCAN+U, and one of them might lower the mixture.", "The crystal comes out as a metal with its U, which suits insulators: a U favours moments, and an order of charges or orbitals that would open a gap can be missed."]}, "run_times": {"this_property": ["Our DFT code, r²SCAN+U single point with Bader charges (14 atoms, 576 k-points, spin-polarised): 2.2 min on 16 vCPUs (AMD EPYC)."]}}